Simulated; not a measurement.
{"formula": "KNpGeBr6", "space_group": "P-31c", "property": "magnetic ground state among collinear orders", "method": {"name": "r²SCAN+U (U = 1 eV on Np)", "program": "dft", "known_error": "Our tests don't give its error for the magnetic order of a compound of Np or Pu, and it can choose the wrong order, or give one to a crystal that really has none."}, "notes": ["The moments are spins alone, and a site's is that within a sphere whose radius is about 0.4 of its atom's shortest bond.", "The values with spin–orbit coupling rest on a further run, with no atom moved and the spins started along c. All the others leave it out. A small change in an actinide's spin doesn't show that the coupling matters little.", "The moments on neptunium are the spins alone, without the orbital moment, which opposes the spin and is usually as large or larger. The real moments on neptunium, and their order, may be quite different, or they may vanish.", "This is the lowest state found from six collinear starts."], "caution": "Some of these results are doubtful; see the notes after them.", "values": {"magnetic_order": "ferromagnetic", "kind_of_order_is_decided_in_this_method": false, "net_moment_μB_per_formula_unit": 4.0, "magnetisation_T": 0.14, "site_moments_μB": {"Np": 3.78}, "with_spin_orbit": {"sizes_of_spin_moments_μB": {"Np": 3.65}, "net_spin_moment_μB_per_formula_unit": 3.88}, "without_it_on_the_same_k_points": {"sizes_of_spin_moments_μB": {"Np": 3.78}, "net_spin_moment_μB_per_formula_unit": 4.0}}, "structure": {"cell": {"a": 7.373, "c": 14.2}, "sites": [["K", "2b", 0, 0, 0], ["Np", "2c", "1/3", "2/3", 0.25], ["Ge", "2d", "2/3", "1/3", 0.25], ["Br", "12i", 0.0094, 0.3719, 0.6338]], "relaxed_in": "r²SCAN+U (U = 1 eV on Np)", "starting_structure": "a calculated one from the Alexandria database"}, "ground_state": {"method": "r²SCAN+U", "program": "dft", "energy_above_hull_meV_per_atom": 36}, "notes_on_the_results": {"notes": ["The magnetic order is undecided, since the lowest states are too close to rank with confidence. One of them has opposed spins and no net moment, and the values are for another. The spins lie 7.4 Å or more apart and hardly couple, so they would be paramagnetic at all but the lowest temperatures.", "The electrons with a U may settle in several states, and this is the lowest that a search found in this cell."]}}